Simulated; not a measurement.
{"formula": "NdFeO3", "space_group": "Pnma", "property": "relaxed structure and ground state", "method": {"name": "LAK", "program": "VASP 6.6.1", "in_general": "The crystal is relaxed with density functional theory in VASP, a plane-wave PAW code, using LAK, a meta-GGA functional, with spin. DFT starts from a learned potential's guess (PET-MAD or PET-OMat) where that lies near the starting structure, and from the starting structure too where the guess goes far. A few collinear magnetic orders are tried wherever a moment survives, and the relaxation keeps the starting symmetry unless such an order lowers it. All this is at 0 K, for perfectly ordered crystals, without zero-point energy, spin–orbit coupling, a Hubbard U or long-range dispersion forces. VASP gives the energies, forces and stresses, and our own optimiser moves the atoms and the cell, with the stress corrected for the finite cutoff.", "caveats": ["Holding 4f in the core can leave false steps in formation energy against La and Lu, which keep it in the valence. We haven't measured them in LAK. A frozen 4f shell overstates the lanthanides' contraction. In our r²SCAN tests against measured cells, insulators' volumes were typically 2% too large with Pr or Nd and 1 to 2% too small with Dy to Tm, against 0.5% too large with Y, La or Lu.", "Our PAW files hold the 4f electrons of Nd in the core, as those of a trivalent ion, so its 4f moments and levels are left out unless a method treats that shell by name."]}, "notes": ["Nd is calculated as trivalent, with its 4f electrons held in the core, so their moment and levels are left out.", "Holding 4f in the core can leave false steps in formation energy against La and Lu, which keep it in the valence. We haven't measured them in LAK. A frozen 4f shell overstates the lanthanides' contraction. In our r²SCAN tests against measured cells, insulators' volumes were typically 2% too large with Pr or Nd and 1 to 2% too small with Dy to Tm, against 0.5% too large with Y, La or Lu."], "structure": {"cell": {"a": 5.664, "b": 7.848, "c": 5.489}, "sites": [["Nd", "4c", 0.052, 0.25, 0.4878], ["Fe", "4a", 0, 0, 0], ["O", "4c", 0.4752, 0.25, 0.5881], ["O", "8d", 0.2056, 0.5468, 0.7059]], "relaxed_in": "LAK", "starting_structure": "a measured one from the Crystallography Open Database", "before_relaxation": {"space_group": "Pnma", "cell": {"a": 5.589, "b": 7.762, "c": 5.449}, "sites": [["Nd", "4c", 0.0491, 0.25, 0.4891], ["Fe", "4a", 0, 0, 0], ["O", "4c", 0.476, 0.25, 0.5866], ["O", "8d", 0.2051, 0.5459, 0.7045]]}}, "values": {"volume_Å3_per_atom": 12.2, "density_g_per_cm3": 6.75, "formation_energy_eV_per_atom": -2.822, "band_gap_eV": 2.15, "least_direct_gap_eV": 2.15, "magnetic_order_without_4f_moments": "antiferromagnetic", "net_spin_moment_without_4f_moments_μB_per_formula_unit": 0.0, "largest_atomic_spin_moment_without_4f_moments_μB": 3.9}, "measured": ["Measured at 293 K: a = 5.589 Å, b = 7.762 Å and c = 5.449 Å (Streltsov and Ishizawa, Acta Crystallographica B, 1999; COD 2003124). The relaxed volume is 3.2% larger. In the measured cell, the relaxed fractional coordinates put every atom within 0.02 Å of its measured place."], "notes_on_the_results": {"notes": ["Relaxed NdFeO₃: space group Pnma, 20 atoms in the primitive cell, 12.20 Å³ per atom, 6.75 g/cm³", "Neighbours: Nd has 8 O at 2.37 to 2.76 Å [1 more O at 3.19 Å]. Fe has 6 O (2 at 2.02, 2 at 2.03 and 2 at 2.05 Å) [FeO₆ octahedron]. O1 has 2 Fe at 2.03 Å (151° apart) and 2 Nd at 2.37 and 2.46 Å. O2 has 2 Fe at 2.02 and 2.05 Å (151° apart) and 3 Nd (1 at 2.41, 1 at 2.61 and 1 at 2.76 Å). The shortest Nd–Fe distance is 3.21 Å, Nd–Nd 3.85 Å and Fe–Fe 3.92 Å.", "Formation energy: −2.822 eV per atom, from double hcp Nd (space group P6_3/mmc, with weak antiferromagnetic 5d moments in LAK), ferromagnetic bcc Fe (space group Im-3m) and O₂ molecules.", "Magnetism: antiferromagnetic, with no net moment. Spins are opposed in all of the Fe–Fe pairs at 3.92 Å and in all at 3.94 Å. The spins form alternating (110) layers, 2.3 Å apart. The pairs that O bridges at over 140° are Fe–O–Fe at 3.92 Å (151°) and 3.94 Å (151°), all opposed. The moments within atomic spheres, whose radii are about 0.4 of each atom's shortest bond and so grow with it, are Fe ±3.90 μB. Nd's 4f moment is left out, since its 4f electrons are held in the core.", "This is the lowest state found from 18 collinear starts. On the structure relaxed from parallel spins, rougher runs with fewer k-points give the states these energies in meV per Fe, by the share of Fe–Fe pairs that are opposed: this order (all at 3.94 Å, all at 3.96 Å and none at 5.50 Å), −245; half at 3.94 Å, all at 3.96 Å and none at 5.50 Å, −211; all at 3.94 Å, half at 3.96 Å and none at 5.50 Å, −173; none at 3.94 Å, all at 3.96 Å and none at 5.50 Å, −172; parallel, 0. With each relaxed and with the full k-points, this state lies 254 meV per Fe below parallel spins. The list leaves out further states, from −169 up.", "Band gap (LAK): 2.15 eV, direct, at the zone-boundary point k = (0, 0.5, 0.5). Here k is in the reciprocal axes of the conventional cell."]}, "run_times": {"this_calculation": ["The learned potential PET-OMat, first guess at the structure, which DFT may not use (20 atoms): 13 s on 4 vCPUs (AMD EPYC).", "VASP, LAK single point, 7 runs (20 atoms, light settings): from 5.2 min (36 k-points) to 15 min (32 k-points, spin-polarised) on 4 vCPUs (Intel Xeon), summing to 70 min.", "VASP, LAK single point, 16 runs (spin-polarised): from 5.1 min (20 atoms, 36 k-points, light settings) to 29 min (40 atoms, 16 k-points, light settings) on 16 vCPUs, summing to 4.7 h.", "The learned potential PET-OMat, finite-difference Hessian to precondition DFT's relaxation, 2 runs (20 atoms): 13 to 14 s each on 4 vCPUs (AMD EPYC).", "VASP, LAK relaxation, 2 runs (20 atoms, spin-polarised, 4 steps): 24 min (24 k-points) and 25 min (36 k-points) on 16 vCPUs (AMD EPYC).", "VASP, LAK single point with band energies (20 atoms, 90 k-points, bands at 133 k-points, spin-polarised): 74 min on 16 vCPUs (AMD EPYC).", "Together these used 112 vCPU-hours."]}}